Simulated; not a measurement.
{"formula": "Sn3O4", "space_group": "P2_1/c", "property": "barrier to an ion's migration", "of": {"ion": "O", "charge": -2, "mechanism": "vacancy", "path": "the easiest"}, "method": {"name": "HSE06 in a supercell, on paths from nudged elastic bands in the learned potential PET-MAD", "program": "The DFT code, with UPET 0.3.1 and ASE 3.30 for the paths", "known_error": "In our tests on 21 barriers of charged defects in insulators, nearly all of them vacancies, HSE06 missed the measured one by 0.16 eV on average and was too low in 17, where r²SCAN missed by 0.13 eV."}, "notes": ["The barrier is the least energy, above the lowest form of one isolated vacancy, at which the hops that were found join into an endless path. The energy to make the vacancy, its binding to other defects, and zero-point motion are left out.", "The potential's own figures come from structures that the learned potential PET-MAD relaxed and DFT didn't. The potential was trained on r²SCAN, and has no notion of charge.", "HSE06 samples the supercell's whole zone with one special k-point.", "The limiting hop is that of DFT's path, and needn't be the one that sets the potential's own barrier.", "Within one search, any second potential only recalculates the energies, with no atom moved, and its figures aren't given here.", "An element's sites are numbered in the order in which the structure lists them.", "The search follows a limited number of forms and hops, and can miss a lower path.", "Fixed settings of the search for hops, unless a run says otherwise: BFGS relaxes the defect's forms to 0.015 eV/Å or for 150 steps, whichever comes first. Each hop is first relaxed halfway along, in up to 5 of the roomiest ways past the atoms in between. Only hops that may bear on a barrier, and a few more, get a band, by one of those ways. Another way gets one only if its middle lies below that band's top, so a lower way can be missed. A band starts with 5 to 9 images between its ends, and has springs of 1 eV/Å² and the improved tangent. FIRE moves it to 0.3 eV/Å or for 25 steps, and then, with its top image climbing and looser limits for the others, to 0.04 eV/Å or for 80 steps. A band that passes a resting place is split there. A top image that hasn't settled is then moved on its own, by BFGS. A hop is given up if its ends relax to other places, if over 0.12 eV/Å is left on its top image, or if an atom jumps over 2.2 Å between images. In a larger cell BFGS relaxes each form and saddle to 0.01 eV/Å or for 110 steps, with a saddle kept from moving along its unstable mode, or along its band if none is found. It counts as lost there if its fastest atom's distance to one of its 4 nearest neighbours changes by over 0.3 Å. Any band still running 120 minutes into the search is stopped, and so is any relaxation at 180 minutes.", "Fixed settings of the denser bands in PET-MAD: up to 12 hops that still have no saddle, and may decide the easiest path or the barrier that was asked for, get such bands from two starts, and keep the lower. Those have 7 to 35 images between their ends, whatever number the run has set, and springs of 5 eV/Å². FIRE moves them whole for up to 250 steps, and only then do their top images climb, by BFGS. They are given up 220 minutes into the search, and in this potential the search's other two limits on time are 180 minutes longer than usual.", "Fixed settings of DFT's correction of a hop: it takes up to 10 quasi-Newton steps, which start from the potential's force constants and move no atom over 0.2 Å. They end once the next is predicted to change the energy by under 0.02 eV, or 0.06 after the last that is allowed, and that change is added. A saddle whose first forces reach 0.15 eV/Å (rms) is also tested by a step off it, if any step is left. HSE06 takes its own such steps after the semilocal functional's, from that one's geometry and force constants wherever it has settled the cell.", "The values leave out spin–orbit coupling.", "The remaining notes are on the crystal's structure and ground state.", "The gap in r²SCAN+rVV10 is typically 20 to 30% too narrow, by our tests."], "caution": "Some of these results are doubtful; see the notes after them.", "values": {"barrier_eV": 0.84, "path_crosses_the_crystal": "along b", "hops_calculated_in_DFT": [{"between": "O1 and O2", "length_Å": 2.61, "saddle_above_the_lowest_form_eV": 0.66}, {"between": "O1 and O1", "length_Å": 2.92, "saddle_above_the_lowest_form_eV": 0.84}, {"between": "O1 and O2", "length_Å": 2.93, "saddle_above_the_lowest_form_eV": 0.9}, {"between": "O1 and O1", "length_Å": 2.92, "direction": "in the bc plane", "saddle_above_the_lowest_form_eV": 0.94}, {"between": "O1 and O2", "length_Å": 2.92, "saddle_above_the_lowest_form_eV": 1.23}], "energy_above_the_lowest_form_eV": {"O1": 0.0, "O2": 0.23}, "neighbours_of_the_moving_ion": {"at_the_limiting_saddle": "2 Sn at 1.95 to 2.05 Å and 5 O at 2.65 to 3.04 Å", "nearest_other_atom_there": "Sn at 2.81 Å", "nearest_Sn_there_had_they_not_moved": "1.80 to 2.10 Å", "nearest_Sn_when_it_is_on_its_lattice_site": "3 at 2.06 to 2.11 Å"}, "by_the_learned_potential_alone": {"barrier_without_size_correction_eV": null, "energies_along_the_limiting_hop_without_size_correction_eV": [0.4, 0.41, 0.41, 0.47, 0.53, 0.45, 0.48, 0.75, 1.05, 1.24, 1.29, 1.22, 1.21, 1.24, 1.25, 1.08, 0.8, 0.57, 0.45, 0.45, 0.52, 0.47, 0.42, 0.42], "limiting_hop_bows_by_Å": 0.4}}, "structure": {"cell": {"a": 8.142, "b": 4.843, "c": 5.751, "beta": 94.85}, "sites": [["Sn", "2a", 0, 0, 0], ["Sn", "4e", 0.3263, 0.0018, 0.7091], ["O", "4e", 0.0965, 0.1975, 0.7245], ["O", "4e", 0.2313, 0.6802, 0.5028]], "relaxed_in": "r²SCAN+rVV10", "starting_structure": "a calculated one from the Materials Cloud three-dimensional crystals database, as copied in the data set Massive Atomic Diversity"}, "ground_state": {"method": "r²SCAN+rVV10", "program": "dft", "energy_above_hull_meV_per_atom": 25, "magnetic_order": "none"}, "notes_on_the_results": {"notes": ["The supercell has 56 atoms and repeats every 9.7 Å, with the crystal's lattice held. The vacancy is made by removing O²⁻, against a uniform background charge, so no polaron goes with it. The lattice is r²SCAN+rVV10's, and HSE06's own could give another barrier. Nothing is added to HSE06 for the dispersion forces that the ground state's method has. The potential has no notion of charge, so its own energies may be those of another charge.", "As the potential relaxes it in this supercell, without DFT, the vacancy is lowest at O2. It is 0.40 eV higher at O1. As DFT relaxed O2, an atom moved 0.8 Å, so its energy may be another form's.", "The potential's figures are counted from its own lowest form, which it puts 0.40 eV below the one that is lowest in HSE06.", "The barrier isn't corrected for the strain between the defect and its periodic copies, which is often worth 0.1 eV. The potential's correction, from a cell of 280 atoms (16.3 Å), wasn't applied, since the potential misses HSE06's energy for a form or saddle here by over 0.2 eV. With the larger cell's energies, the potential's own barrier would go from 1.14 to 0.61 eV. No elastic band was run there, and its forms and saddles were only relaxed again, so one of them may have turned into another. By a sum over point charges, the charge's interaction with its copies makes the barrier too high by about 0.5 eV divided by the static permittivity, which wasn't calculated.", "In the potential, and before any correction for the cell's size, the limiting hop has a resting place on the way, 0.84 eV below the saddle.", "For comparison, r²SCAN+rVV10 by the DFT code puts the limiting saddle 0.84 eV above the same form of the vacancy, in the same supercell, where HSE06 has 0.84.", "On the vacancy as r²SCAN+rVV10 had relaxed it, HSE06 found forces of 0.12 eV/Å (rms), and took 1 step, which moved atoms by up to 0.04 Å. On the saddle as r²SCAN+rVV10 had relaxed it, HSE06 found forces of 0.12 eV/Å (rms), and took 1 step, which moved atoms by up to 0.10 Å.", "Of 25 candidate hops, the potential has a finished band for 11. With no correction for the cell's size, it has the limiting hop's top at 1.29 eV. The lowest hops that this calculation left to the potential are one from O2 to O2, of 2.95 Å in the bc plane, with its top at 1.72 eV; one from O1 to O2, of 3.21 Å, at 1.84 eV; one from O1 to O2, of 3.06 Å, at 2.02 eV. Those with no finished band include one from O2 to O2, of 4.84 Å along b, whose roughly relaxed middle lies at 2.06 eV.", "The potential's own barrier has no value, since the top of a hop that may decide the barrier changes from 1.14 to 0.61 eV between supercells of 56 and 280 atoms. Taken as they stand, its energies give 1.14 eV in this supercell."]}, "run_times": {"this_property": ["HSE06 single point, 22 runs: from 12 s (14 atoms, 24 k-points) to 47 s (55 atoms, 1 k-point, charged cell) on 16 vCPUs (AMD EPYC), summing to 13 min.", "r²SCAN+rVV10 single point, 35 runs: from 6 s (14 atoms, 24 k-points) to 25 s (55 atoms, 1 k-point, charged cell) on 4 vCPUs (AMD EPYC), summing to 11 min.", "The learned potential PET-MAD, relaxations and nudged elastic bands for a vacancy's hops, then single points of the smaller cell in PET-OMat (55 atoms, at least 11 paths, minima and saddles relaxed again with 279 atoms): 37 min on 16 vCPUs (AMD EPYC).", "The learned potential PET-MAD, finite-difference Hessian to precondition DFT's steps, 7 runs (55 atoms): 33 to 69 s each on 4 vCPUs (AMD EPYC), summing to 5.7 min.", "Together these used 15 vCPU-hours."]}}